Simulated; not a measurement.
{"property": "capture of carriers at a defect's level", "host": "β-Si₃N₄", "formula": "Si3N4", "space_group": "P6_3/m", "defect": "C on a site of N next to Mg on a site of Si", "symbol": "C_N–Mg_Si", "level": "(+1/0)", "lies_on": "site 1 of N's 2 kinds (3 Si at a mean 1.73 Å in the crystal)", "series": ["Capture at the levels of C_N–Mg_Si in β-Si₃N₄", "Capture at the (+1/0) level of C_N in β-Si₃N₄, alone and with a neighbouring defect", "Capture at the (+1/0) level of Mg_Si in β-Si₃N₄, alone and with a neighbouring defect"], "method": "Every value is calculated by DFT, and not measured, in our plane-wave PAW DFT code. Each is under its method's name: the screened hybrid HSE06; DD-r²SCAN, which is r²SCAN with a share of 1/ε∞ = 0.248 of unscreened exact exchange; the middle-range hybrid HISS; or plain r²SCAN, whose gap is too narrow. The cell has 168 sites, on r²SCAN's lattice, with one mean-value k-point and smooth cutoffs centred on 480 eV (HSE06 and HISS) and 510 eV (DD-r²SCAN and r²SCAN). Each charge's start came from a search of many sites, shapes and spins in r²SCAN and HSE06, on an earlier build. HSE06 relaxed those starts. To find two states that a downhill path joins, one charge's structure is then given the other charge and relaxed. Each method relaxed both states at those spins, and followed each along the line through the minima, with closed shells kept unpolarised. Lower electronic states were searched for at both minima's structures, and not at the other points. The points take a looser SCF tolerance than the default, which moved a test's energy by under 0.2 meV. Where the carrier leaves its orbital on the defect, the difference of the two curves is extended as a straight line. Levels have Kumagai and Oba's correction (Phys. Rev. B 89, 195205), and count from that method's own band edges. The ions beyond the cell are added, as a second vibration that a point charge displaces, to the relaxation energies, Huang–Rhys factors, light, barriers and cross-sections. Cross-sections follow Alkauskas, Yan and Van de Walle (Phys. Rev. B 90, 075202), on each method's anharmonic curves. All take HSE06's electron–phonon coupling with the bands within 26 meV of the edge, uncorrected for the cell's charge, and a point charge's Sommerfeld factor at HSE06's harmonic mean mass. That analysis is by our own code. There is no spin–orbit coupling, dispersion term, vibrational entropy or narrowing of the gap by vibrations.", "lab_check": {"result": "This kind missed most of the marks that were set before it was compared with measurements. Only its levels passed. The figures are HSE06's, mostly for Si, Ge and GaN, and no gate oxide or silicon nitride was checked.", "levels": "Passed in HSE06 and DD-r²SCAN, and missed in the other two. 55 of 57 were found, and missed by 0.13 eV on average (10% of the gap), and by up to 0.67. DD-r²SCAN's missed by 0.13, HISS's by 0.18 and r²SCAN's by 0.28. Differences within a host missed by 0.14 eV, which is 90% of their mean size, though those over 0.2 eV had the right sign in 93% of pairs. The only three in oxides (Ga₂O₃ and ZnO) were all about 0.4 eV too shallow (34 to 71% of their depth). HSE06's gaps of GaN and AlN are 8% too narrow, and the other hybrids' 5 to 16% too wide. Oxides' gaps may be further off.", "relaxation_energies": "Missed. 20 were too large by 0.17 eV on average (53% of the measured mean), as an offset and not a factor, and the other hybrids' were larger still. In GaN about 0.07 eV of that comes from how the measured ones are defined. Changes within a host were good to 28%, and those over 0.1 eV had the right sign in 96% of pairs. Ten phonon energies were 37% too low, largely as they leave out the ions beyond the cell.", "light": "Missed. All 16 energies were too low, by 0.45 eV on average (17%; DD-r²SCAN's missed by 12% and HISS's by 11%) and by up to 1.3 in ZnO, though changes over 0.2 eV within a host all had the right sign. Ten widths in GaN were within 11% on average, but their order was unreliable.", "cross_sections": "Missed badly. 30 of 44 got a value. The 16 that release under three times their relaxation energy were off by a median factor of 10, and by up to 10⁵. The other 14 were off by a median factor of about 6,000, and by up to 10¹⁰ or more, nearly all too low, as were all 7 at attractive centres.", "barriers": "Missed. The cross-sections' own had a value for only 11, which missed by 0.02 eV on average, or as much as their size. Of the 16 classical barriers on the curves, 8 were under 0.1 eV, and the rest were 0.12 to 2.3 eV. So a high barrier or a small cross-section here doesn't show that the real capture is slow."}, "known_error": "A random sample, of 69 levels of 25 defects, was repeated in HSE06 in a cell about twice as large, at one k-point. In gaps over 2 eV the levels moved by 0.3% of the gap on average, the relaxation energies by 1.5% of their mean and the barriers by 5% of theirs. In narrower gaps those were 1.3%, 7% and 27%, the last mostly in a few cases. Cross-sections typically moved under twofold, but at worst by over 10⁵ (in Ge). By the later, fuller set of those repeats, about one in nine distances between the minima, and one in seven Huang–Rhys factors, moved by 10% or more. Searching 26 crossings in all coordinates changed their barriers by about 20% of their mean, and lowered 5 by over 0.1 eV. In a small cell, VASP's HSE06 repeated 172 sums of the two relaxation energies to 0.3% of their mean in the wider gaps, and to 0.5% in the narrower. In one more it ended in another electronic state, and was 55% higher. A barrier that rests on an extended curve is rough. Searching 61 defects again, with three times the random moves, found a lower state at 7 of their 183 stable charges (4%).", "definitions": "Q is the mass-weighted distance along the straight line from the higher charge's minimum (x = 0) to the lower's (x = 1). A charge's relaxation energy is its energy at the other's structure above its own minimum. Its phonon energy is from the cell's curvature along Q about that minimum, and its Huang–Rhys factor counts the phonons in its relaxation. A barrier on the curves is the least classical energy at which the two states meet, with the carrier at its band's edge. Tunnelling or a crossing off the line can make a real activation energy far lower, and a repulsive centre's field adds to it. Marcus's is (released − λ)²/4λ, for the mean relaxation energy λ, where the two are within twofold. A capture is inverted if it releases more than the final charge's relaxation energy. Light's energies are vertical ones, between the level and that band's edge. They're given where they lie in the gap and both charges keep the carrier on the defect, and don't show that it glows. A width is at half height, for a Gaussian. It takes one vibration along the line for all those in the cell, and so is narrower than they would give wherever soft and stiff ones both take part. A cross-section is for direct capture by many phonons alone, into one final structure, and is the coefficient over √(3kT/m), with the density-of-states mass. It leaves out capture through excited or hydrogen-like states, other vibrations, Auger capture and light, so a real one can be far larger. The carrier is taken to be in its band, though many oxides trap holes by themselves. A host's atom between the sites, with an empty site beside it, has sometimes just swung aside by about 1 Å, with its bonds whole. A small v is a vacancy.", "notes_with_values_in_HSE06_unless_they_name_another_method": ["Some of these results are doubtful; see the notes after them."], "band_gap_eV": {"HSE06": 5.77, "DD-r²SCAN": 6.95, "HISS": 6.62, "r²SCAN": 4.99}, "level_above_valence_band_eV": {"HSE06": 0.61, "DD-r²SCAN": 1.04, "HISS": 1.04, "r²SCAN": -0.04}, "distance_between_the_minima_u½Å": {"HSE06": 4.03, "DD-r²SCAN": 4.03, "HISS": 4.03, "r²SCAN": 3.96}, "longest_move_of_an_atom_Å": {"HSE06": 0.58, "DD-r²SCAN": 0.58, "HISS": 0.57, "r²SCAN": 0.57}, "part_of_each_relaxation_energy_from_ions_beyond_the_cell_eV": 0.21, "states": [{"charge": 1, "net_spin_μB": 0, "structure_in_HSE06": "One C lies 0.94 Å from a 3-fold site of N, with 1 N at 1.32 Å, 2 Si at 1.93 to 1.95 Å and 1 Mg at 2.43 Å. One Mg lies on a 4-fold site of Si, with 3 N at 1.90 to 1.92 Å and 1 C at 2.43 Å. Those two atoms are 2.43 Å apart. Of the host's other atoms, these have drawn apart: Si–N from 1.73 to 2.96 Å.", "relaxation_energy_eV": {"HSE06": 1.29, "DD-r²SCAN": 1.49, "HISS": 1.67, "r²SCAN": 0.77}, "phonon_energy_meV": {"HSE06": 35, "DD-r²SCAN": 37, "HISS": 38, "r²SCAN": 34}, "Huang_Rhys_factor": {"HSE06": 32.0, "DD-r²SCAN": 36.0, "HISS": 40.0, "r²SCAN": 18.0}}, {"charge": 0, "net_spin_μB": 1, "structure_in_HSE06": "One C lies 0.87 Å from a 3-fold site of N, with 1 N at 1.53 Å, 2 Si at 1.91 Å and 1 Mg at 2.27 Å. One Mg lies on a 4-fold site of Si, with 3 N at 1.90 to 1.92 Å and 1 C at 2.27 Å. Those two atoms are 2.27 Å apart.", "relaxation_energy_eV": {"HSE06": 1.67, "DD-r²SCAN": 1.74, "HISS": 1.78, "r²SCAN": 1.59}, "phonon_energy_meV": {"HSE06": 46, "DD-r²SCAN": 47, "HISS": 47, "r²SCAN": 46}, "Huang_Rhys_factor": {"HSE06": 33.0, "DD-r²SCAN": 35.0, "HISS": 35.0, "r²SCAN": 32.0}}], "electron_capture": {"reaction": "C_N–Mg_Si(+1) + e⁻ → C_N–Mg_Si(0)", "centre": "attractive", "energy_released_eV": {"HSE06": 5.15, "DD-r²SCAN": 5.92, "HISS": 5.59, "r²SCAN": 5.03}, "barrier_rests_on_an_extended_curve_in": "HSE06, DD-r²SCAN, HISS and r²SCAN", "barrier_on_the_curves_eV": {"HSE06": "over 2.5", "DD-r²SCAN": "over 2.5", "HISS": "over 2.5", "r²SCAN": "over 2.5"}, "Marcus's_barrier_eV": {"HSE06": 2.28, "DD-r²SCAN": "over 2.5", "HISS": 2.16}, "emitted_light_eV": {"HSE06": 3.49, "DD-r²SCAN": 4.17, "HISS": 3.81, "r²SCAN": 3.43}, "its_width_at_0_K_eV": {"HSE06": 0.54, "DD-r²SCAN": 0.55, "HISS": 0.56, "r²SCAN": 0.54}, "doubts_on_the_cross_section": "In HSE06 the capture releases over three times its relaxation energy, where one vibration gives far too little, and other routes usually take over. An attractive centre often captures much faster through its hydrogen-like states.", "direct_multiphonon_cross_section_at_300_K_cm²": {"HSE06": "under 1e-24", "DD-r²SCAN": "under 1e-24", "HISS": "under 1e-24", "r²SCAN": "under 1e-24"}, "in_HSE06": {"coupling_eV_per_u½Å": 0.04, "coupling_taken_at": "C_N–Mg_Si(+1)", "Sommerfeld_factor_at_300_K": 14.0}}, "hole_capture": {"reaction": "C_N–Mg_Si(0) + h⁺ → C_N–Mg_Si(+1)", "centre": "neutral", "energy_released_eV": {"HSE06": 0.61, "DD-r²SCAN": 1.04, "HISS": 1.04, "r²SCAN": -0.04}, "Marcus's_barrier_eV": {"HSE06": 0.13, "DD-r²SCAN": 0.05, "HISS": 0.07}, "absorbed_light_that_frees_the_carrier_eV": {"HSE06": 2.28, "DD-r²SCAN": 2.78, "HISS": 2.82, "r²SCAN": 1.55}, "direct_multiphonon_cross_section_at_300_K_cm²": {"HSE06": 2.4e-18, "DD-r²SCAN": 3.2e-16, "HISS": 5.7e-17, "r²SCAN": 8.2e-23}, "its_range_among_the_hybrids_in_decades": 2.1, "in_HSE06": {"coupling_eV_per_u½Å": 0.012, "coupling_taken_at": "C_N–Mg_Si(+1)", "Sommerfeld_factor_at_300_K": 1.0, "coefficient_at_300_K_cm³_per_s": 2.8e-11, "cross_section_cm²": {"150 K": 2.8e-20, "450 K": 1.6e-17}, "its_activation_energy_near_300_K_eV": 0.14}}, "agreement_between_methods": {"the_level_lies": {"in the gap's lower half": "HSE06, DD-r²SCAN and HISS", "outside the gap": "r²SCAN"}, "the_lower_barrier_on_the_curves_is": {"the hole's": "HSE06, DD-r²SCAN, HISS and r²SCAN"}, "the_electron's_capture_is": {"inverted": "HSE06, DD-r²SCAN, HISS and r²SCAN"}, "the_hole's_capture_is": {"not inverted": "HSE06, DD-r²SCAN, HISS and r²SCAN"}, "range_of_λ_among_the_hybrids_as_percent_of_its_mean": 15}, "atoms_in_HSE06": {"orbital_that_takes_the_carrier": "By Löwdin's projections at x = 0.4 and one k-point, which can make like atoms differ, it has 50% on C1 (mostly p), 17% on N1 (mostly p) and 6% on N5 (mostly p), and 1% on the half of the atoms that is furthest from the defect.", "bonds_and_near_distances_that_change_most_Å_from_+1_to_0": ["Si3–N1 2.959 → 1.993", "N1–C1 1.318 → 1.530", "C1–Mg1 2.430 → 2.274", "Si3–N8 1.666 → 1.732", "Si3–N7 1.665 → 1.722", "Si2–C1 1.953 → 1.914"], "columns": "atom | place at x = 0, in Å from the defect's middle | move to x = 1, in Å | moments at x = 0 and 1, in μB | Bader charges likewise", "nearest_atoms": ["C1 | 0.17 1.13 0.42 | -0.01 -0.21 0.01 | 0.00 0.55 | -0.65 -1.25", "Mg1 | -0.17 -1.13 -0.42 | -0.01 -0.03 -0.03 | 0.00 0.06 | 1.70 1.69", "N1 | 0.17 1.11 1.74 | -0.03 -0.35 0.21 | 0.00 0.05 | -1.77 -1.91", "N2 | -1.05 -1.55 -2.05 | -0.01 0.00 -0.03 | 0.00 0.00 | -2.38 -2.39", "N3 | 1.66 -1.71 -0.40 | -0.01 -0.03 -0.01 | 0.00 0.03 | -2.37 -2.37", "N4 | -1.02 -1.64 1.22 | -0.03 0.06 -0.02 | 0.00 0.02 | -2.36 -2.37", "Si1 | 1.91 1.42 -0.34 | -0.07 -0.02 0.04 | 0.00 0.04 | 3.11 3.12", "Si2 | -1.47 1.86 -0.34 | 0.08 -0.09 0.03 | 0.00 0.04 | 3.12 3.12", "N5 | 1.56 3.12 -0.38 | 0.02 0.00 -0.01 | 0.00 0.05 | -2.33 -2.37", "N6 | -1.67 2.83 1.05 | 0.18 -0.06 0.03 | 0.00 0.04 | -2.38 -2.38", "Si3 | -0.13 -1.72 2.55 | 0.02 0.57 -0.10 | 0.00 0.03 | 3.09 3.15", "N7 | 1.53 -1.79 2.51 | -0.01 0.07 -0.02 | 0.00 0.00 | -2.38 -2.39", "N8 | -0.89 -1.69 4.03 | 0.00 0.18 -0.08 | 0.00 0.00 | -2.39 -2.39"]}, "curves_in_HSE06": {"columns": "x | Q in u½Å | the cell's energy in eV above its own minimum, of C_N–Mg_Si(+1) | of C_N–Mg_Si(0). Brackets mark a point that the curve leaves out, as one charge's electrons are changing their state there or before it, and a dash one that wasn't obtained.", "points": ["-0.89 | -3.60 | 2.619 | –", "-0.68 | -2.73 | 1.420 | (4.330)", "-0.46 | -1.86 | 0.623 | 3.217", "-0.26 | -1.04 | 0.182 | 2.304", "0.00 | 0.00 | 0.000 | 1.459", "0.20 | 0.81 | 0.088 | 0.992", "0.40 | 1.61 | 0.311 | 0.634", "0.60 | 2.42 | 0.595 | 0.343", "0.80 | 3.22 | 0.862 | 0.111", "1.00 | 4.03 | 1.084 | 0.000", "1.24 | 5.01 | (1.582) | 0.333", "1.31 | 5.29 | (1.889) | 0.627", "1.43 | 5.75 | (2.728) | 1.466", "1.52 | 6.14 | (3.931) | 2.686"]}, "host_crystal": {"primitive_cell_Å": ["0.0000 0.0000 -2.9061", "3.8027 -6.5865 0.0000", "-7.6055 0.0000 0.0000"], "supercell_matrix": [[0, 2, 1], [0, 1, -1], [-4, -1, 0]], "nearest_image_Å": 13.2, "means_over_directions_in_r²SCAN": {"optical_permittivity": 4.02, "static_permittivity": 7.75, "mean_longitudinal_optical_phonon_meV": 130}, "masses_of_one_band_and_valley_in_HSE06": {"electron": {"density_of_states": 0.71, "harmonic_mean": 0.47}, "hole": {"density_of_states": 1.0, "harmonic_mean": 0.96}}}, "notes_on_the_results": {"notes_with_values_in_HSE06_unless_they_name_another_method": ["The search for starts, in HSE06 or r²SCAN, met a state well under its own lowest C_N–Mg_Si(+1), at this charge or another, in which the host had rearranged further or another defect had formed. That state wasn't taken as a start.", "At the other charge's structure C_N–Mg_Si(+1) has a lower electronic state than the one whose values are given: by 0.32 eV in HSE06 (net spin 0 μB), 0.40 eV in DD-r²SCAN (net spin 0 μB), 0.28 eV in HISS (net spin 0 μB) and 0.37 eV in r²SCAN (net spin 2 μB).", "In r²SCAN the level lies outside the gap, so one of the two charges would give up its carrier to a band.", "In r²SCAN the relaxation energy of C_N–Mg_Si(+1) is from a calculated point that the curves leave out, where the carrier has partly spread. The extended curve passes above it, at 1.11 eV, since the spreading lowers that point and the extension can overshoot."]}, "run_times": ["HSE06 relaxation and search for lower electronic states in our DFT code, 3 runs (168 atoms): 19 to 26 s each on one H100.", "HSE06 in our DFT code: both charges' relaxations, the points of both curves, and the searches for lower electronic states (168 atoms): 136 s on one H100.", "HSE06 relaxation of the perfect supercell, and band edges in the primitive cell, in our DFT code (168 atoms): 27 s on one H200.", "HSE06 electron–phonon couplings with the band edges in our DFT code (168 atoms): 64 s on one H100.", "DD-r²SCAN in our DFT code: both charges' relaxations, the points of both curves, and the searches for lower electronic states (168 atoms): 202 s on one H100.", "DD-r²SCAN relaxation of the perfect supercell, and band edges in the primitive cell, in our DFT code (168 atoms): 17 s on one H200.", "HISS in our DFT code: both charges' relaxations, the points of both curves, and the searches for lower electronic states (168 atoms): 289 s on one H100.", "HISS relaxation of the perfect supercell, and band edges in the primitive cell, in our DFT code (168 atoms): 37 s on one H200.", "r²SCAN in our DFT code: both charges' relaxations, the points of both curves, and the searches for lower electronic states (168 atoms): 623 s on 32 vCPUs (Intel Xeon 6975P-C).", "r²SCAN relaxation of the perfect supercell, and band edges in the primitive cell, in our DFT code (168 atoms): 12 s on 32 vCPUs (AMD EPYC)."]}